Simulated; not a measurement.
{"molecule": "Ru(OMe)3", "what": "The cross section and rate for the ionisation of trimethoxoruthenium by electrons, with its polarisability, in the gas", "formula": "C3H9O3Ru", "ligands": {"OMe": "methoxo"}, "about": "Each species is calculated as one molecule in vacuum, in its lowest form found. Molecules are chosen to fill series, and some have never been made.", "series": ["The ions of M(OMe)3, in the gas", "The ions of RuX3, in the gas", "The ions of Ru(OMe)ₙ, in the gas"], "method": {"structure": "The lowest form found of the neutral, a doublet, from starts that the learned potential OrbMol-v2 proposed. It was relaxed in ωB97X-D3(BJ), in PySCF.", "cross_section": "The binary-encounter-Bethe (BEB) model of Kim and Rudd (Phys. Rev. A 50, 3954), a formula with no fitted constant, on the binding and kinetic energies of Hartree–Fock orbitals from PySCF 2.15.1. Those are in def2-TZVP. The level with the largest share (87%) of the orbital that ωB97X-D3(BJ)'s ion lacks is moved to ωB97M-V's vertical ionisation energy, as is any that lies above that, and the others keep Hartree–Fock's energies, which are often too deep. The rates depend strongly on those levels, so they're rougher than the peak. It's the total over all the ions that a collision gives, but leaves out excitation followed by autoionisation. Orbitals of like energies are listed together. Atoms beyond Ne have that basis uncontracted, and SBKJC core potentials, after Huo and Kim (Chem. Phys. Lett. 319, 576). Ionisation from those cores is left out.", "on_G₀W₀'s_levels": "The same sum, on ωB97X-D3(BJ)'s orbitals in that basis, with their binding energies from PySCF's G₀W₀ (density-fitted, by analytic continuation), and with no level moved. Each estimates a band of the photoelectron spectrum, without spin–orbit coupling, though beyond about 20 eV a real band often breaks up into satellites. Levels that DFT puts deeper than 40 eV only keep DFT's energies, and are marked so. A level's make-up is Löwdin's, in the free atoms' orbitals. Each spin has levels of its own, which only roughly stand for the ion's multiplets.", "dipole_and_polarisability": "ωB97M-V without its VV10 term, in PySCF, with all electrons in x2c-TZVPPall and diffuse functions. The polarisability is the electronic part alone, from the dipole in small static fields."}, "checks_against_measurements": ["On 1 measured peak cross section of a transition metal's compound, BEB on Hartree–Fock's levels is off by 0.30 Å² (2.0%), but that is too few to judge. BEB on G₀W₀'s levels is off by 9.7%.", "The rates, and the cross sections away from the peak, aren't checked.", "On 23 measured first photoelectron bands of transition metals' compounds (mostly closed shells), G₀W₀ is off by a mean of 0.25 eV (2.6%) and at most 0.7 eV, which passes the limit of 5% that was set beforehand. Their deeper levels aren't checked.", "On 16 measured polarisabilities (of hydrides, halides, three metallocenes and OsO4), ωB97M-V is off by a mean of 0.31 Å³ (3.6%), which passes the limit of 6% that was set beforehand, as do its trends. It had no case like this one, so this counts as unchecked."], "vertical_ionisation_energy_eV": {"ωB97M-V": 8.08, "PBE0-D3(BJ)": 7.76, "r²SCAN-D4": 7.44, "B2GP-PLYP-D3(BJ)": 7.64, "CCSD(T)": 7.82}, "Hartree–Fock_orbitals_[binding_eV,kinetic_eV,electrons]": [[10.3, 61.6, 1], [11.1, 72.9, 1, "moved to the ionisation energy"], [11.2, 71.1, 2], [11.6, 56.5, 2], [11.6, 72.1, 1], [12.0, 53.8, 2], [12.3, 55.7, 2], [13.0, 50.1, 1], [13.5, 46.9, 4], [14.3, 51.4, 1], [16.3, 47.5, 2], [16.7, 33.6, 4], [16.7, 39.7, 2], [17.0, 48.7, 2], [17.2, 42.3, 3], [17.6, 43.9, 5], [24.8, 43.0, 6], [35.9, 71.6, 6], [60.0, 61.0, 1], [61.4, 59.9, 2], [62.8, 60.1, 3], [89.3, 37.4, 2], [306.8, 436.0, 6], [559.3, 794.5, 6]], "BEB_cross_section_Å²": {"10 eV": 0.118, "12 eV": 0.386, "15 eV": 1.7, "20 eV": 4.85, "30 eV": 10.3, "50 eV": 15.5, "70 eV": 17.0, "100 eV": 17.2, "200 eV": 14.5, "500 eV": 8.87, "1000 eV": 5.48}, "its_peak": {"eV": 87, "Å²": 17.3}, "BEB_rate_coefficient_for_Maxwellian_electrons_m³_per_s": {"kT = 2 eV": {"value": 3e-16, "with_the_methods'_highest_and_lowest_ionisation_energies": [3e-16, 3.7e-16]}, "kT = 3 eV": {"value": 2.5e-15, "with_the_methods'_highest_and_lowest_ionisation_energies": [2.5e-15, 2.8e-15]}, "kT = 5 eV": {"value": 1.8e-14, "with_the_methods'_highest_and_lowest_ionisation_energies": [1.8e-14, 1.9e-14]}, "kT = 10 eV": {"value": 1e-13, "with_the_methods'_highest_and_lowest_ionisation_energies": [1e-13, 1e-13]}}, "on_G₀W₀'s_levels": {"G₀W₀_levels_[binding_eV,kinetic_eV,electrons,make-up]": [[8.2, 62.1, 1, "53% Ru 4d, 30% O 2p"], [8.2, 73.6, 2, "79% Ru 4d"], [8.6, 73.0, 2, "77% Ru 4d"], [10.2, 59.2, 2, "78% O 2p"], [10.6, 56.4, 4, "68% O 2p"], [11.4, 53.7, 1, "53% O 2p"], [12.0, 51.1, 4, "39% O 2p, 22% Ru 4d"], [12.2, 49.2, 1, "34% O 2p, 21% H 1s"], [15.0, 44.4, 4, "41% O 2p, 34% C 2p"], [15.3, 34.0, 4, "48% C 2p, 24% H 1s"], [15.3, 39.6, 3, "39% C 2p, 32% O 2p"], [15.4, 36.3, 1, "42% C 2p, 26% O 2p"], [15.8, 45.2, 6, "40% O 2p, 30% C 2p"], [21.9, 45.1, 6, "37% C 2s, 31% H 1s"], [30.2, 71.9, 6, "66% O 2s"], [52.3, 60.8, 1, "100% Ru 4p", "DFT's"], [53.9, 60.1, 3, "98% Ru 4p", "DFT's"], [54.7, 60.2, 2, "98% Ru 4p", "DFT's"], [77.4, 37.5, 2, "97% Ru 4s", "DFT's"], [280.7, 435.6, 6, "99% C 1s", "DFT's"], [523.1, 793.9, 6, "100% O 1s", "DFT's"]], "BEB_cross_section_Å²": {"10 eV": 0.503, "12 eV": 1.5, "15 eV": 3.57, "20 eV": 8.0, "30 eV": 14.4, "50 eV": 19.9, "70 eV": 21.3, "100 eV": 21.2, "200 eV": 17.4, "500 eV": 10.5, "1000 eV": 6.44}, "its_peak": {"eV": 80, "Å²": 21.5}, "BEB_rate_coefficient_for_Maxwellian_electrons_m³_per_s": {"kT = 2 eV": 8e-16, "kT = 3 eV": 5.4e-15, "kT = 5 eV": 3.1e-14, "kT = 10 eV": 1.5e-13}, "agreement": "Its first level, at 8.13 eV, is within 1% of ωB97M-V's vertical ionisation energy without its spin–orbit shift. Its peak is 24% above that on Hartree–Fock's levels, and its rate at kT = 3 eV is 113% above theirs."}, "in_ωB97M-V": {"dipole_moment_D": 1.14, "mean_polarisability_Å³": 14.2}, "atoms_in_ωB97X-D3(BJ)_Å": "Ru 0.000 0.000 0.000; C -2.293 -0.160 -1.652; O -1.027 -0.716 -1.346; H -2.308 0.168 -2.706; H -3.078 -0.923 -1.508; H -2.529 0.711 -1.012; C 2.445 1.235 -0.759; O 1.105 1.426 -0.343; H 2.702 0.163 -0.836; H 3.129 1.709 -0.034; H 2.596 1.703 -1.747; C -0.974 -0.151 2.653; O -0.091 -0.705 1.694; H -1.722 -0.905 2.951; H -1.506 0.736 2.261; H -0.403 0.155 3.547", "run_times": ["ωB97X-D3(BJ) relaxations of a neutral species, with its vibrations, and its single points in four functionals and with spin–orbit coupling, and its ions at that structure, its Hartree–Fock orbitals and its dipole in small fields, in PySCF (16 atoms): 2,724 s on 8 vCPUs (AMD EPYC).", "ωB97X-D3(BJ) single points of a neutral and its cation, with the neutral's Hartree–Fock orbitals and G0W0 levels, in PySCF (16 atoms): 166 s on 8 vCPUs (Intel Xeon)."]}